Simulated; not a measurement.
{"formula": "SrMoO3", "space_group": "Pm-3m", "property": "surface energy and work function", "of": {"face": "(1 1 1)", "terminations": ["SrO3, with Mo at 1.15 Å beneath it as cut", "Mo, with SrO3 at 1.15 Å beneath it as cut"]}, "method": {"name": "r²SCAN on a slab", "program": "dft", "known_error": "In our r²SCAN tests on four faces of Fe and Ni, work functions were 0.25 to 1.0 eV too low, and Fe's mean surface energy matched measurement; other magnets' are untested."}, "notes": ["The slab was started in the crystal's magnetic order, and no other was tried at the face.", "The surface stress is rough: in our test on one face of a metal, it went from 0.8 to 1.9 N/m with the mesh and the thickness.", "The moments are sizes, for each element's outermost atoms, however deep those lie. Each is within a sphere whose radius is about 0.4 of its atom's shortest bond, so a change in that bond at the face changes the value by that alone.", "The cut breaks 21.8 Sr–O (2.81 to 2.83 Å) and 10.9 Mo–O (1.97 to 2.00 Å) bonds per nm², for the two new faces together.", "The slab's two sides differ, so its energy and stress are their means, and any pair of numbers is in the order of the terminations.", "In r²SCAN+U (U = 2.7 eV on Mo) the crystal is a metal. Here it's relaxed and cut without the U, since our slabs can't be started from the orbitals that it fills with one. The slab's d or f electrons may still have settled in other orbitals than the crystal's, which isn't checked directly.", "The slab's atoms weren't shaken in DFT, so any distortion that orders the orbitals at the face may have been missed. In our tests with a U on six faces whose ions have a choice of orbitals, shaking lowered two surface energies, by 12 and 23%.", "The slab is bare and stoichiometric. A learned potential (PET-OMat) chose its cut and starting positions, from which r²SCAN relaxed it, with its middle held. A reconstruction may have been missed, and no other thickness was tried.", "The remaining notes are on the crystal's structure and ground state.", "Without a U, r²SCAN can turn an insulating oxide or halide with moments into a metal.", "r²SCAN can give a metal moments that are too large, or that the real one lacks, and can choose the wrong order."], "caution": "Some of these results are doubtful; see the notes after them.", "structure": {"cell": {"a": 3.986}, "sites": [["Sr", "1a", 0, 0, 0], ["Mo", "1b", 0.5, 0.5, 0.5], ["O", "3c", 0, 0.5, 0.5]], "relaxed_in": "r²SCAN", "starting_structure": "a calculated one from the Materials Project", "slab": {"atoms": 50, "thickness_A": 11.5, "surface_cell": {"a": 5.67, "b": 9.71, "gamma": 90.0}}}, "values": {"mean_surface_energy_J_per_m2": 1.79, "work_function_eV": [2.71, 3.56], "mean_tensile_surface_stress_averaged_over_directions_N_per_m": 0.3, "outer_atoms_move_out_from_slab_middle_A": [{"O": -0.13, "Sr": -0.16}, {"Mo": -0.07}], "moment_within_spheres_of_topmost_atoms_μB": [{"Mo": 0.02}, {"Mo": 1.15}], "their_moment_within_spheres_in_the_crystal_μB": [{"Mo": 0.78}, {"Mo": 0.78}]}, "ground_state": {"method": "r²SCAN", "program": "dft", "energy_above_hull_meV_per_atom": 0, "magnetic_order": "antiferromagnetic"}, "notes_on_the_results": {"notes": ["Relaxed in the learned potential, the crystal itself gains a little by distorting, which may have lowered this surface energy by up to 0.14 J/m².", "Another cut of this face gives 1.81 J/m².", "The remaining notes are on the crystal's structure and ground state.", "In its magnetic order, a distortion strains the crystal by up to 1.0%, which is averaged out in the structure that is given."]}, "run_times": {"this_property": ["The learned potential PET-OMat, first guess at the structure, which DFT may not use (10 atoms): 7 s on 4 vCPUs (Intel Xeon).", "The learned potential PET-OMat, screening and relaxations of candidate slabs, 4 runs (at most 96 atoms): from 41 s (1 face) to 4.5 min (7 faces) on 16 vCPUs, summing to 8.1 min.", "r²SCAN relaxation in a fixed cell, 6 runs (spin-polarised, cell with vacuum): from 20 min (50 atoms, 30 k-points, 11 steps) to 71 min (50 atoms, 28 k-points, 28 steps) on 16 vCPUs (AMD EPYC), summing to 4.2 h.", "r²SCAN relaxation in a fixed cell (50 atoms, 30 k-points, spin-polarised, cell with vacuum, 13 steps): 50 min on 32 vCPUs (AMD EPYC).", "r²SCAN single point, 9 runs (spin-polarised): from 71 s (10 atoms, 1,820 k-points) to 14 min (60 atoms, 49 k-points, cell with vacuum) on 16 vCPUs, summing to 70 min.", "r²SCAN single point (50 atoms, 60 k-points, spin-polarised, cell with vacuum): 23 min on 32 vCPUs (AMD EPYC).", "r²SCAN relaxation in a fixed cell, with its SCF unconverged (50 atoms, 30 k-points, spin-polarised, cell with vacuum, 4 steps): 19 min on 16 vCPUs (AMD EPYC).", "Together these used 132 vCPU-hours.", "These runs were for 7 cuts of its faces together."]}}